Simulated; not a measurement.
{"formula": "C10H7Cl2NO", "space_group": "P-1", "property": "relaxed structure and formation energy", "method": {"name": "r²SCAN+rVV10", "program": "dft", "known_error": "On molecular and organic crystals with hydrogen in our tests, none with a Hubbard U, it put 14 formation energies 0.1 eV per atom below their measured enthalpies, and made volumes 5% too small, on average. Its competing phases and elements may have used any of our builds. Put on one zero, their energies agreed within 0.13 meV per atom in nine of ten, but about one magnetic run in fifty ended in another state."}, "notes": ["The hull is built from a list of measured and predicted phases of these elements, in the same method. Most of those were relaxed by a learned potential and then loosely by DFT, which in a few left the potential's cell as it was.", "The formation energy leaves out zero-point energy, which matters with so much hydrogen.", "The cohesive energy is relative to free atoms, and not to free molecules.", "An organic compound can lie far above the hull and still keep, since its bonds change only over high barriers.", "The groups are judged by their atoms' distances, and leave out bonds to metals.", "A label such as C1 counts that element's sites, in the structure's order.", "The formation energy is relative to graphite, H₂ molecules, O₂ molecules, N₂ molecules and Cl₂ molecules.", "Our list of phases has no other structure of this formula, so none was compared.", "In a crystal of molecules, the gap in r²SCAN+rVV10 was typically 35 to 45% narrower than by G₀W₀ in our tests."], "values": {"formation_energy_eV_per_atom": -0.123, "energy_above_hull_meV_per_atom": 309, "cohesive_energy_eV_per_atom": 5.06, "band_gap_eV": 2.59, "gap_is_direct": false, "least_direct_gap_eV": 2.65, "density_g_per_cm3": 1.69, "volume_Å3_per_atom": 10.69, "magnetic_order": "none", "covalent_groups_of_non_metals_per_formula_unit": {"C10H7Cl2NO": 1}, "dimensions_of_bonding": 0, "is_polar": false, "nearest_neighbours_Å": {"C–H": 1.08, "C–N": 1.3, "C–O": 1.35, "C–C": 1.36, "C–Cl": 1.73}, "neighbours": {"C1": "3 H at 1.09 Å and 1 O at 1.43 Å", "C2, C4, C5 and C10": "1 H at 1.08 Å and 2 C at 1.36 to 1.41 Å (C–C–C 116 to 121°)", "C3": "1 O at 1.35 Å and 2 C at 1.38 and 1.41 Å", "C6": "1 N at 1.36 Å and 2 C at 1.41 and 1.43 Å", "C7": "3 C (1 at 1.41, 1 at 1.42 and 1 at 1.43 Å)", "C8": "2 C at 1.37 and 1.42 Å (122° apart) and 1 Cl at 1.73 Å", "C9": "1 N at 1.30 Å, 1 C at 1.40 Å (N–C–C 126°) and 1 Cl at 1.75 Å", "H1, H2, H3, H4, H5, H6 and H7": "1 C at 1.08 to 1.09 Å", "O": "2 C at 1.35 and 1.43 Å (117° apart)", "N": "2 C at 1.30 and 1.36 Å (117° apart)", "Cl1 and Cl2": "1 C at 1.73 to 1.75 Å"}, "lowest_mixture_of_other_formulas": [{"formula": "C", "share_of_atoms": 0.476}, {"formula": "NH4Cl", "space_group": "P-43m", "share_of_atoms": 0.286, "formation_energy_eV_per_atom": -0.706, "structure_is_from": "the Materials Project"}, {"formula": "(H3O)Cl", "space_group": "R3m", "share_of_atoms": 0.238, "formation_energy_eV_per_atom": -0.969, "structure_is_from": "the Materials Project"}], "energy_above_that_mixture_meV_per_atom": 309}, "measured": ["Measured at 290 K: a = 7.431 Å, b = 8.889 Å, c = 9.083 Å, α = 116.66°, β = 102.30° and γ = 104.15° (Subashini et al., Acta Crystallographica E, 2009; COD 2220724). The relaxed volume is 7.0% smaller. In the measured cell, the relaxed fractional coordinates put every atom but H within 0.13 Å of its measured place, and every H within 0.32 Å. A measured place of H is often rough, above all where it was found with X-rays, which hardly see H and put it too near the atom that it is bonded to.", "Measured: volume 11.49 Å³/atom (290 K, diffraction)."], "structure": {"cell": {"a": 7.173, "b": 8.768, "c": 8.866, "alpha": 115.48, "beta": 102.98, "gamma": 104.95}, "sites": [["C", "2i", 0.2034, 0.4278, 0.2781], ["C", "2i", 0.2116, 0.7872, 0.1729], ["C", "2i", 0.2121, 0.698, 0.2732], ["C", "2i", 0.2306, 0.9657, 0.2506], ["C", "2i", 0.229, 0.7888, 0.4504], ["C", "2i", 0.2497, 0.0642, 0.4318], ["C", "2i", 0.2475, 0.9729, 0.5319], ["C", "2i", 0.2671, 0.0803, 0.7126], ["C", "2i", 0.2895, 0.331, 0.6698], ["C", "2i", 0.2875, 0.2599, 0.7847], ["H", "2i", 0.0744, 0.4153, 0.3244], ["H", "2i", 0.188, 0.2914, 0.182], ["H", "2i", 0.1975, 0.7098, 0.0345], ["H", "2i", 0.2336, 0.037, 0.1767], ["H", "2i", 0.2308, 0.7227, 0.529], ["H", "2i", 0.3002, 0.3429, 0.9218], ["H", "2i", 0.3517, 0.4983, 0.3937], ["O", "2i", 0.1971, 0.5233, 0.1821], ["N", "2i", 0.2716, 0.2424, 0.5031], ["Cl", "2i", 0.2674, 0.9853, 0.8477], ["Cl", "2i", 0.3225, 0.5618, 0.7597]], "relaxed_in": "r²SCAN+rVV10", "before_relaxation": {"source": "a measured one from the Crystallography Open Database", "space_group": "P-1", "cell": {"a": 7.431, "b": 8.889, "c": 9.083, "alpha": 116.66, "beta": 102.3, "gamma": 104.15}, "sites": [["C", "2i", 0.2067, 0.4245, 0.2807], ["C", "2i", 0.2134, 0.7815, 0.1824], ["C", "2i", 0.2168, 0.695, 0.2814], ["C", "2i", 0.2302, 0.9572, 0.2591], ["C", "2i", 0.2323, 0.788, 0.4545], ["C", "2i", 0.2489, 0.0586, 0.4363], ["C", "2i", 0.2491, 0.9716, 0.5361], ["C", "2i", 0.2666, 0.0805, 0.713], ["C", "2i", 0.2837, 0.3262, 0.6714], ["C", "2i", 0.2849, 0.2594, 0.7862], ["H", "2i", 0.1007, 0.4228, 0.3254], ["H", "2i", 0.1897, 0.3014, 0.2006], ["H", "2i", 0.1994, 0.7169, 0.0641], ["H", "2i", 0.2294, 0.0119, 0.1926], ["H", "2i", 0.2318, 0.7305, 0.5184], ["H", "2i", 0.2972, 0.3312, 0.9031], ["H", "2i", 0.333, 0.4855, 0.3778], ["O", "2i", 0.202, 0.5198, 0.1887], ["N", "2i", 0.2689, 0.2373, 0.5081], ["Cl", "2i", 0.2701, 0.9899, 0.8471], ["Cl", "2i", 0.3126, 0.5545, 0.76]]}}, "notes_on_the_results": {"notes": ["DFT reaches this structure both by itself and after a learned potential has taken the relaxation's first steps. No distortion of lower symmetry was looked for, except any that an order of spins or orbitals brings, so the crystal may be unstable against one.", "Its volume ends 7% smaller than in the measured structure from which it began. The calculation leaves out thermal and zero-point expansion.", "The strongest bonds, judged by their lengths, form separate C₁₀H₇ONCl₂ groups, and the shortest contact between those is H–H at 2.32 Å. Between atoms other than H it is C–N at 3.10 Å.", "No moments survive from a start with parallel spins.", "The band gap is indirect, from the zone-boundary point k = (0.5, 0, −0.5) to a point near k = (0.33, 0.13, 0). The least direct gap lies at a point near k = (0.5, −0.2, 0). Here k is in the reciprocal axes of the conventional cell."]}, "run_times": {"relaxation_and_ground_state": ["The learned potential PET-MAD, first guess at the structure, which DFT may not use (42 atoms): 26 s on 4 vCPUs (AMD EPYC).", "r²SCAN+rVV10 single point, 2 runs (42 atoms, 3×3×3 k-mesh, spin-polarised): 10 to 12 s each on 16 vCPUs (AMD EPYC).", "r²SCAN+rVV10 relaxation, 5 runs (42 atoms): from 13 s (36 k-points, 2 steps) to 25 s (3×3×3 k-mesh, 13 steps) on 16 vCPUs (AMD EPYC), summing to 99 s.", "r²SCAN+rVV10 single point with band energies, 3 runs (42 atoms, 36 k-points): from 10 s (bands at 15 k-points) to 20 s (bands at 94 k-points) on 16 vCPUs (AMD EPYC), summing to 45 s.", "Together these used 46 vCPU-minutes."]}}